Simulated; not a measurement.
{"formula": "MgNi2P", "space_group": "Cmcm", "property": "relaxed structure and formation energy", "method": {"name": "r²SCAN", "program": "dft", "known_error": "On compounds other than oxides and halides in our tests, it missed measured formation enthalpies by 0.06 eV per atom and volumes by 1.6% on average. Its competing phases and elements may have used any of our builds. Put on one zero, their energies agreed within 0.13 meV per atom in nine of ten, but about one magnetic run in fifty ended in another state."}, "notes": ["A learned potential took the relaxation's first steps, and DFT finished it. No distortion of lower symmetry was looked for, except any that an order of spins or orbitals brings, so the crystal may be unstable against one.", "The hull is built from a list of measured and predicted phases of these elements, in the same method. Most of those were relaxed by a learned potential and then loosely by DFT, which in a few left the potential's cell as it was.", "In our tests the cohesive energies of 22 transition metals missed by 0.4 eV per atom on average, and a compound carries its elements' errors in proportion.", "The states at the Fermi level are averaged over about 0.1 eV.", "The formation energy is relative to hcp Mg, ferromagnetic fcc Ni and black P (measured enthalpies usually start from red P or else from white P, which lies higher)."], "values": {"formation_energy_eV_per_atom": -0.539, "energy_above_hull_meV_per_atom": 37, "cohesive_energy_eV_per_atom": 4.14, "band_gap_eV": 0.0, "states_at_fermi_level_per_eV_per_atom": 0.49, "unenhanced_sommerfeld_coefficient_mJ_per_K2_per_mol_of_atoms": 1.16, "density_g_per_cm3": 5.6, "volume_Å3_per_atom": 12.8, "magnetic_order": "none", "dimensions_of_bonding": 3, "is_polar": false, "nearest_neighbours_Å": {"Ni–P": 2.21, "Mg–P": 2.59}, "neighbours": {"Mg": "3 P (1 at 2.59 and 2 at 2.68 Å) and 8 Ni (4 at 2.80 and 4 at 2.81 Å)", "Ni": "3 P (1 at 2.21 and 2 at 2.25 Å), 3 Ni (1 at 2.49 and 2 at 2.58 Å) and 4 Mg (2 at 2.80 and 2 at 2.81 Å)", "P": "6 Ni (2 at 2.21 and 4 at 2.25 Å) and 3 Mg (1 at 2.59 and 2 at 2.68 Å)"}, "shortest_distances_of_other_pairs_Å": {"Mg–Mg": 3.31}, "lowest_mixture_of_other_formulas": [{"formula": "Mg3Ni20P6", "space_group": "Fm-3m", "share_of_atoms": 0.647, "formation_energy_eV_per_atom": -0.476, "structure_is_from": "the Materials Project"}, {"formula": "Mg3P2", "space_group": "Ia-3", "share_of_atoms": 0.245, "formation_energy_eV_per_atom": -0.824, "structure_is_from": "the Materials Project"}, {"formula": "Mg2Ni3P", "space_group": "R-3m", "share_of_atoms": 0.107, "formation_energy_eV_per_atom": -0.482, "structure_is_from": "the Materials Project"}], "energy_above_that_mixture_meV_per_atom": 23}, "structure": {"cell": {"a": 3.443, "b": 9.284, "c": 6.407}, "sites": [["Mg", "4c", 0, 0.0439, 0.25], ["Ni", "8f", 0, 0.3461, 0.0556], ["P", "4c", 0, 0.7648, 0.25]], "relaxed_in": "r²SCAN", "before_relaxation": {"source": "a calculated one from the Alexandria database", "space_group": "Cmcm", "cell": {"a": 3.443, "b": 9.396, "c": 6.48}, "sites": [["Mg", "4c", 0, 0.0434, 0.25], ["Ni", "8f", 0, 0.3475, 0.0549], ["P", "4c", 0, 0.7645, 0.25]]}}, "notes_on_the_results": {"notes": ["Through its 3 P, Mg shares edges with 2 Ni, and corners with 6 Mg (Mg–P–Mg 80 to 140°) and 14 Ni. Through its 3 P, Ni shares edges with 1 Mg and 3 Ni, and corners with 7 Mg and 9 Ni (Ni–P–Ni 100 to 141°).", "The crystal lies 37 meV per atom above another structure of this formula, one from the Materials Project in space group Pnma. That structure has a formation energy of −0.576 eV per atom and 12.5 Å³ per atom, and is listed with 16 atoms in its primitive cell. On its own mesh of k-points, that structure's gap is zero in r²SCAN. The Materials Project or the COD lists a sample in that space group.", "No lower state came from starting with parallel or opposed spins."]}, "run_times": {"relaxation_and_ground_state": ["The learned potential PET-OMat, first guess at the structure, which DFT may not use (8 atoms): 10 s on 4 vCPUs (AMD EPYC).", "r²SCAN single point, 9 runs (8 atoms): from 7 s (320 k-points, light settings) to 30 s (864 k-points) on 4 vCPUs (Intel Xeon), summing to 3.0 min.", "r²SCAN single point, 2 runs (16 atoms, 160 k-points, spin-polarised, light settings): 6 to 7 s each on 16 vCPUs (AMD EPYC).", "r²SCAN relaxation, 2 runs (8 atoms): 7 s (384 k-points, 6 steps) and 9 s (864 k-points, 4 steps) on 16 vCPUs (AMD EPYC).", "r²SCAN single point with band energies (8 atoms, 480 k-points, bands at 355 k-points): 6 s on 16 vCPUs (AMD EPYC).", "Together these used 22 vCPU-minutes."]}}